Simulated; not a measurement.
{"formula": "Ag2ZnGeS4", "space_group": "I-4", "property": "point defect", "of": {"defect": "Zn on Ge's site"}, "method": {"name": "r²SCAN supercell at one k-point, searched from several starting structures in PBEsol, corrected for its size, and set against HSE06's band edges", "program": "VASP 6.6.1, with our DFT code for the band edges and the permittivity, and pydefect 0.10.1 for the correction", "known_error": "This sort of defect wasn't checked systematically, but donors' levels deeper than 0.1 eV were 0.4 eV from measured ones on average, and anion vacancies' 0.6 eV; formation energies were 0.5 eV off for Schottky and Frenkel pairs, nearly all in halides, and a like calculation of neutral oxygen vacancies was 0.8 eV off."}, "notes": ["Charges from +4 to −2 were calculated, in a supercell of 48 atoms whose images lie 10.5 Å apart. There, at one mean-value k-point, away from Γ, VASP relaxed 21 defect structures with PBEsol, and then, with r²SCAN, the best at each charge that the defect held. A relaxation stops, often at its first step in the second functional, once it is predicted to gain under 4 meV more in the first or 8 meV in the second, and that gain is counted. One that runs out of steps may have up to 50 meV left. The size correction (after Kumagai and Oba) uses a static permittivity of 9.1 to 9.2 by axis.", "Each charge's spin was chosen at a k-point that splits degenerate levels, and in PBEsol unless another came close there, so a higher one may be the true one. Only the nearest neighbours are listed, so longer bonds may be left out.", "The remaining notes are on the crystal's structure and ground state.", "r²SCAN puts Cu's and Ag's filled d levels too high, so such a compound's gap is typically 0.6 to 1.1 eV too narrow, and can close."], "caution": "Some of these results are doubtful; see the notes after them.", "values": {"host_band_gap_eV": 2.16, "stable_charges": null, "transition_levels": [{"charges": "0/-1", "above_valence_band_eV": null, "below_conduction_band_eV": null}, {"charges": "-1/-2", "above_valence_band_eV": null, "below_conduction_band_eV": null}], "formation_energy_with_fermi_level_at_valence_band_top_eV": {"0": null, "-1": null, "-2": 3.46}, "formation_energy_with_fermi_level_in_mid_gap_eV": null, "growth_for_these_energies": {"favours_the_defect": "most", "chemical_potentials_from_elements_at_0_K_eV": {"Zn": -1.96, "Ge": -1.44}, "in_equilibrium_with": ["elemental S", "solid ZnS from the Materials Project", "solid Ag₈GeS₆ from the Materials Project"]}, "opposite_growth": {"chemical_potentials_from_elements_at_0_K_eV": {"Zn": -1.48, "Ge": -0.01}, "in_equilibrium_with": ["elemental Ag", "solid GeS₂ from the Materials Project"], "adds_to_formation_energy_eV": 0.95}, "unpaired_electrons": {"0": null, "-1": 1, "-2": 0}}, "structure": {"cell": {"a": 5.743, "c": 10.414}, "sites": [["Ag", "2a", 0, 0, 0], ["Ag", "2c", 0, 0.5, 0.25], ["Zn", "2b", 0, 0, 0.5], ["Ge", "2d", 0, 0.5, 0.75], ["S", "8g", 0.2101, 0.2598, 0.6275]], "relaxed_in": "r²SCAN", "starting_structure": "a calculated one from the Materials Project"}, "ground_state": {"method": "r²SCAN", "program": "our DFT code", "energy_above_hull_meV_per_atom": 0, "magnetic_order": "none"}, "notes_on_the_results": {"notes": ["Aligned by the mean electrostatic potential, HSE06's valence-band top lies 0.48 eV below r²SCAN's, and its conduction-band bottom 0.22 eV above r²SCAN's, whose gap is 1.45 eV with the supercell's settings. Unless it is said below, a deep level stays put while those edges move, so its depth changes by that edge's shift.", "It isn't known whether the defect can turn positive.", "At a charge of −2, it has 4 S at 2.31 Å, where Ge had 4 S at 2.23 Å. At a charge of −1, with one unpaired electron and 59% of the atoms' spin on five S and three Ag, it has 4 S at 2.31 Å, where Ge had 4 S at 2.23 Å. At a charge of 0, with two unpaired electrons, it has 4 S at 2.31 Å, where Ge had 4 S at 2.23 Å.", "The following capture's numbers are only for information, and aren't settled, since the energy of one of its two charges isn't. At a charge of −2 the defect can capture a hole from the valence-band top, which frees 1.19 eV. The atoms then move, by 1.3 amu^½ Å in mass-weighted distance, and give 0.11 eV to phonons, so the emission peaks at 1.08 eV. Of that relaxation, 0.08 eV is the correction for the cell's size, mostly for the ions' polarisation beyond it. The motion and its forces are only those within the cell. They relax too little within the cell for the phonons' energy to be told from noise, but by a classical estimate the band is 0.18 eV wide at half its height at 300 K. As it came, that energy is 28 meV, for a Huang–Rhys factor of 4.0, which is only for information. The two states' parabolas cross 2.6 eV up, which is the classical barrier to capture without light. Any error in HSE06's gap passes into these energies.", "The spin isn't settled, since with no unpaired electrons the charge of 0 lies only about 0.07 eV higher than with two.", "This method gives each carrier all of its band edge's move from r²SCAN to HSE06, or none of it, though a carrier may really take a part. Carriers that several atoms near the defect share are given none, which may leave the calculated state too low at a charge of +1, 0 and −1. Carriers in a wide orbital are given all of it, which raises the calculated state by 1.5 eV at a charge of +3 and 1.0 eV at +2, and may be too much. So the energy at a charge of +3, +2, +1, 0 or −1 turns on that, and isn't settled. That leaves the list of stable charges and the levels (0/−1) and (−1/−2) unsettled.", "At a charge of −1 the search for a trapped hole found one that is bound, but only 13% of it lies on its leading atom.", "With the Fermi level near enough to the conduction-band bottom its energy is below zero, so it would form until it had pushed the Fermi level back.", "With two or more holes, this defect may have a lower structure than the search found, since the atoms around it can then bond or move in more ways than were tried. So the values that this is likeliest to change aren't given, and the others are for the structures that were found."]}, "run_times": {"this_property": ["Our DFT code, r²SCAN single point (8 atoms, 4×4×4 k-mesh): 9 s on 4 vCPUs (Intel Xeon Platinum 8375C).", "Our DFT code, HSE06 single point with band energies (8 atoms, 5×5×5 k-mesh, bands at 2 k-points): 73 s on 16 vCPUs (AMD EPYC).", "Our DFT code, r²SCAN single point with band energies (8 atoms, 5×5×5 k-mesh, bands at 4 k-points): 8 s on 4 vCPUs (AMD EPYC).", "Our DFT code, r²SCAN DFPT Γ-point phonons, permittivity and Born charges with their ground state (8 atoms, 128 k-points, further k-points of its own for the field's response): 2.9 min on 4 vCPUs (Intel Xeon Platinum 8375C).", "pydefect, finite-size charge corrections, 30 runs: 2 to 3 s each on 4 vCPUs, summing to 66 s.", "Its runs, timed or not, include those on the perfect crystal, and any on an element, but not those behind its hull of competing phases."]}}